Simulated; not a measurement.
{"formula": "CrMnNi2", "space_group": "I4/mmm", "property": "magnetic ground state among collinear orders", "method": {"name": "r²SCAN", "program": "dft", "known_error": "On metals of V to Ni other than oxides and halides in our tests, it told rightly whether a magnet has a net moment or is an antiferromagnet in 82 of 96, made strong magnets' net moments 14% too large on average, and gave moments to 13 of 22 that have no magnetic order. Its competing phases and elements may have used any of our builds. Put on one zero, their energies agreed within 0.13 meV per atom in nine of ten, but about one magnetic run in fifty ended in another state."}, "notes": ["The moments are spins alone, and a site's is that within a sphere whose radius is about 0.4 of its atom's shortest bond.", "r²SCAN puts the magnetic metals Cr, Fe and Co too low in energy beside many of their compounds, so one that has been made can seem unstable, most of all where that element is among its competing phases.", "Plain r²SCAN's moments in the antiferromagnetic metals that we tested were about right where the measured ones are large, but 1 to 2 μB too high where those are about 2 μB or less. Plain r²SCAN also gives moments, small or large, to many metals that have no magnetic order."], "caution": "Some of these results are doubtful; see the notes after them.", "values": {"magnetic_order": "antiferromagnetic", "kind_of_order_is_decided_in_this_method": true, "net_moment_μB_per_formula_unit": 0.0, "site_moments_μB": {"Cr": [2.79, -2.79], "Mn": [3.47, -3.47]}, "list_of_orders": [{"order": "the ground state's order (spins opposed in all of the Cr–Mn pairs at 2.52 Å, none of the Cr–Cr pairs at 3.57 Å and none of the Cr–Mn pairs at 3.66 Å)", "energy_meV_per_magnetic_atom": -151}, {"order": "Cr opposed to Mn (spins opposed in all of the Cr–Mn pairs at 2.52 Å, none of the Cr–Cr pairs at 3.57 Å and all of the Cr–Mn pairs at 3.66 Å)", "energy_meV_per_magnetic_atom": 0}, {"order": "spins opposed in half of the Cr–Mn pairs at 2.52 Å, all of the Cr–Cr pairs at 3.57 Å and half of the Cr–Mn pairs at 3.66 Å", "energy_meV_per_magnetic_atom": 176}]}, "structure": {"cell": {"a": 3.609, "c": 7.201}, "sites": [["Cr", "2a", 0, 0, 0], ["Mn", "2b", 0, 0, 0.5], ["Ni", "4d", 0, 0.5, 0.25]], "relaxed_in": "r²SCAN", "starting_structure": "a calculated one from the Alexandria database"}, "ground_state": {"method": "r²SCAN", "program": "dft", "energy_above_hull_meV_per_atom": 20}, "notes_on_the_results": {"notes": ["By their coarse meshes of k-points, the list's energies can be several meV off.", "Spins are opposed in all of the Cr–Mn pairs at 2.55 Å and in none at 3.60 Å. The spins form alternating (100) layers, 1.8 Å apart.", "This is the lowest state found from 11 collinear starts. The list's distances and energies, per Cr or Mn atom, are from rougher runs with fewer k-points, on the structure relaxed from parallel spins. With the two compared states relaxed and with the full k-points, this state lies 155 meV per Cr or Mn atom below the state that parallel spins led to. Some spins of a parallel start turned over by themselves, so there is no relaxed parallel state to compare with. The list leaves out further states, from +229 up."]}}